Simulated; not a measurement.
{"formula": "Mg2PdAu6", "space_group": "C2/m", "property": "optical response and colour of a metal", "method": {"name": "r²SCAN", "program": "dft", "known_error": "In our tests on 21 metals, its reflectance near 633 nm missed the measured one by 4 percentage points in the median, but by 19 to 28 in copper, TiN and AuAl₂, and in an earlier test by 38 in VN."}, "notes": ["The spectrum is that of independent particles, without local fields or spin–orbit coupling. The free electrons' damping isn't calculated, but taken as 0.1 eV. The transitions between bands are smeared by 0.1 eV, and their lifetimes, which would smooth peaks and dips, are left out.", "A reflectance is a flat surface's at normal incidence, and the colour is that of its mirror reflection in daylight. They and ε are means over polarisations. The film is free-standing and has that mean ε, and the sunlight is AM1.5G. The sphere is far smaller than the wavelength, and a value for a range is a mean over photon energy.", "r²SCAN puts the filled d bands of Au too high, so any transitions from them begin too low, in a true metal by some tenths of an eV.", "The lowest plasmon is taken as the first energy at which ε₁ rises through zero with an ε₂ under 2, or under 5 if that zero is sharp."], "values": {"unscreened_plasma_energy_of_free_electrons_eV": 6.25, "least_unscreened_plasma_energy_over_polarisations_eV": 5.9, "polarisation_of_plasmon_and_onset": "in the direction in which the crystal conducts best", "lowest_plasmon_eV": null, "interband_onset_eV": null, "reflectance_percent": {"450 nm": 51, "550 nm": 65, "633 nm": 73, "650 nm": 74}, "permittivity_at_633_nm": {"ε1": -13, "ε2": 11}, "interband_ε2": {"0.5 eV": 96, "0.75 eV": 62, "1 eV": 38, "1.25 eV": 22, "1.5 eV": 17, "2 eV": 9.9, "3 eV": 8.3, "5 eV": 4.8}, "plasmonic_quality_−ε1/ε2_at_633_nm": 1.2, "colour_CIELAB": {"L*": 85, "a*": 1, "b*": 13, "C*": 13}, "sunlight_absorbed_by_an_opaque_piece_percent": 27, "daylight_through_a_10_nm_film_percent": 37, "width_of_hyperbolic_range_eV": 0.0, "absorption_of_a_small_sphere_in_water_um2_per_um3": {"400 to 700 nm": 25, "700 to 1350 nm": 3.0}, "mean_interband_ε2_from_800_to_2500_nm": 43}, "structure": {"cell": {"a": 12.496, "b": 3.94, "c": 6.569, "beta": 108.63}, "sites": [["Mg", "4i", 0.4434, 0, 0.6845], ["Pd", "2a", 0, 0, 0], ["Au", "4i", 0.1039, 0, 0.6629], ["Au", "4i", 0.2191, 0, 0.3353], ["Au", "4i", 0.3353, 0, 0.9992]], "relaxed_in": "r²SCAN", "starting_structure": "a calculated one from the Alexandria database"}, "ground_state": {"method": "r²SCAN", "program": "dft", "energy_above_hull_meV_per_atom": 29, "magnetic_order": "none"}, "notes_on_the_results": {"notes": ["The free electrons' plasma energy is 6.25 eV (6.8 perpendicular to the ab plane, 6.0 along b and 5.9 along a). The plasmon is given for light polarised in the direction in which the crystal conducts best. That polarisation's ε₁ first rises through zero at 6.78 eV, but with an ε₂ of 3.4 that is too damped to count as a plasmon. With such a loss a zero counts only if its width is under a fifth of its energy, and this one's width is more than that energy. That polarisation has no plasmon up to 24 eV.", "For light polarised in the direction in which the crystal conducts best, the ε₂ of the transitions between bands is already over 1 at 0.3 eV, the lowest energy that is looked at, so no onset is given.", "At 633 nm, depending on the polarisation, the reflectance runs from 69 to 79%, a contrast of 10 points.", "The absorption of a small sphere of it in water has no strong, clear peak between 0.5 and 5 eV, but rises to 88 μm² per μm³ by 5 eV. The sphere's plasmon needs ε₁ near −3.5 and a small ε₂.", "From 6.46 eV to 7.39 eV, ε₁ is negative for one polarisation and positive for another, and that is the widest of several such stretches. But to count as hyperbolic it has to be larger in size than ε₂ in both, and no such range is 0.05 eV wide. Within that stretch it comes nearest at 7.00 eV, where ε is −0.13 + 3.5i along b and 0.28 + 3.5i at 17° from a."]}, "run_times": {"this_property": ["r²SCAN single point with independent-particle optics (9 atoms, 432 k-points, 129 bands, k·p interpolation between the k-points): 3.3 min on 4 vCPUs (AMD EPYC)."]}}